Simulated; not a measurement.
{"series": "Permittivity and gap: perovskite SrTiO₃ with n times 2 Y for Ti and 1 O vacancy, in the lowest arrangement found, stress-free", "what_changes": "the share", "about": "These values are gathered from the members' own records, and the series may have further members that aren't given here. A pair of members is compared in the methods that have both. The methods disagree on it if two put it in opposite orders, each by more than any stated margin, and it's otherwise too close to tell if one is within that margin. Signs are counted likewise. A percentage is null where the mean size is within the margin. Agreement between methods doesn't show that they're right.", "quantities": [{"quantity": "1000 over the mean static permittivity", "methods_and_checks": [{"for": ["n = 0"], "about": "DFT in VASP at 0 K, in small ordered cells, from structures that the learned potential PET-MAD proposed. Each functional has its own relaxations. A ferroelectric cell's permittivity is that of one frozen domain. So a dopant or strain that makes it more polar can lower it here, and yet raise it at room temperature, by bringing the Curie point nearer. No such permittivity has a check against measurements. Of the checks against measurements that bear on such cells, r²SCAN+rVV10 passed 2 and missed 2, as the members' records say. Undoped SrTiO₃ is slightly ferroelectric here in r²SCAN+rVV10 and PBEsol, but not in the LDA, so a change that undoes this can raise its permittivity. The real crystal isn't polar even when cold, because of its ions' quantum motion, which is left out here."}, {"for": ["n = 1 in 8 formula units, Sr₈Ti₆Y₂O₂₃", "n = 1 in 4 formula units, Sr₄Ti₂Y₂O₁₁"], "about": "DFT in VASP at 0 K, in small ordered cells, from structures that the learned potential PET-MAD proposed. Each functional has its own relaxations. A ferroelectric cell's permittivity is that of one frozen domain. So a dopant or strain that makes it more polar can lower it here, and yet raise it at room temperature, by bringing the Curie point nearer. No such permittivity has a check against measurements. Of the checks against measurements that bear on such cells, r²SCAN+rVV10 passed 2 and missed 3, as the members' records say. It missed the check of changes with doping and alloying. A doped cell is one arrangement in one shape of cell, either of which can decide the sign of a change. Undoped SrTiO₃ is slightly ferroelectric here in r²SCAN+rVV10 and PBEsol, but not in the LDA, so a change that undoes this can raise its permittivity. The real crystal isn't polar even when cold, because of its ions' quantum motion, which is left out here."}], "members": [{"member": "n = 0", "note": "By formal charges, its ions' shifts give a polarisation in µC/cm² of 8.6 in r²SCAN+rVV10, 13.5 in PBEsol and 0 in the LDA. Its own record lists a doubt.", "r²SCAN+rVV10": 1.5, "PBEsol": 3.1, "LDA": 1.5}, {"member": "n = 1 in 8 formula units, Sr₈Ti₆Y₂O₂₃", "note": "By formal charges, its ions' shifts give a polarisation in µC/cm² of 13.8 in r²SCAN+rVV10, 14.6 in PBEsol and 13.7 in the LDA. Its own record lists a doubt.", "r²SCAN+rVV10": 33.2, "PBEsol": 32.3, "LDA": 29.7}, {"member": "n = 1 in 4 formula units, Sr₄Ti₂Y₂O₁₁", "note": "As the cell repeats, its added Y atoms form endless rows of sites under 4 Å apart. By formal charges, its ions' shifts give a polarisation in µC/cm² of 2.3 in r²SCAN+rVV10, 2.2 in PBEsol and 2.2 in the LDA.", "r²SCAN+rVV10": 48.5, "PBEsol": 46.2, "LDA": 50.1}], "agreement": {"margin": 0.5, "all methods": {"on_each_member's_sign": {"agree": 3, "disagree": 0}, "on_each_pair's_order": {"agree": 3, "disagree": 0}}, "PBEsol against r²SCAN+rVV10": {"on_each_member's_sign": {"agree": 3, "disagree": 0}, "on_each_pair's_order": {"agree": 3, "disagree": 0}, "mean_difference": -0.533, "mean_absolute_difference_as_percent_of_the_mean_size": 5.8, "mean_absolute_difference_in_changes_between_members_as_percent_of_their_mean_size": 8.3}, "LDA against r²SCAN+rVV10": {"on_each_member's_sign": {"agree": 3, "disagree": 0}, "on_each_pair's_order": {"agree": 3, "disagree": 0}, "mean_difference": -0.633, "mean_absolute_difference_as_percent_of_the_mean_size": 6.1, "mean_absolute_difference_in_changes_between_members_as_percent_of_their_mean_size": 10.9}}}, {"quantity": "the permittivity between fields of ±1 MV/cm along the most polarisable axis", "methods_and_checks": [{"for": ["n = 0"], "about": "DFT in VASP at 0 K, in small ordered cells, from structures that the learned potential PET-MAD proposed. Each functional has its own relaxations. Of the checks against measurements that bear on such cells, r²SCAN+rVV10 passed none and missed 1, as the members' records say."}, {"for": ["n = 1 in 8 formula units, Sr₈Ti₆Y₂O₂₃", "n = 1 in 4 formula units, Sr₄Ti₂Y₂O₁₁"], "about": "DFT in VASP at 0 K, in small ordered cells, from structures that the learned potential PET-MAD proposed. Each functional has its own relaxations. Of the checks against measurements that bear on such cells, r²SCAN+rVV10 passed none and missed 1, as the members' records say. A doped cell is one arrangement in one shape of cell, either of which can decide the sign of a change."}], "members": [{"member": "n = 0", "note": "The field switches it in r²SCAN+rVV10 and PBEsol. Its own record lists a doubt.", "r²SCAN+rVV10": 239.0, "PBEsol": 267.0, "LDA": 195.0}, {"member": "n = 1 in 8 formula units, Sr₈Ti₆Y₂O₂₃", "note": "Its own record lists a doubt.", "r²SCAN+rVV10": 35.0, "PBEsol": 35.6, "LDA": 50.6}, {"member": "n = 1 in 4 formula units, Sr₄Ti₂Y₂O₁₁", "note": "As the cell repeats, its added Y atoms form endless rows of sites under 4 Å apart.", "r²SCAN+rVV10": 24.0, "PBEsol": 25.3, "LDA": 23.2}], "agreement": {"margin": 5.8, "all methods": {"on_each_member's_sign": {"agree": 3, "disagree": 0}, "on_each_pair's_order": {"agree": 3, "disagree": 0}}, "PBEsol against r²SCAN+rVV10": {"on_each_member's_sign": {"agree": 3, "disagree": 0}, "on_each_pair's_order": {"agree": 3, "disagree": 0}, "mean_difference": 9.97, "mean_absolute_difference_as_percent_of_the_mean_size": 10.0, "mean_absolute_difference_in_changes_between_members_as_percent_of_their_mean_size": 12.7}, "LDA against r²SCAN+rVV10": {"on_each_member's_sign": {"agree": 3, "disagree": 0}, "on_each_pair's_order": {"agree": 3, "disagree": 0}, "mean_difference": -9.73, "mean_absolute_difference_as_percent_of_the_mean_size": 20.3, "mean_absolute_difference_in_changes_between_members_as_percent_of_their_mean_size": 27.7}}}, {"quantity": "the gap, in eV", "methods_and_checks": [{"for": ["n = 0"], "about": "DFT in VASP at 0 K, in small ordered cells, from structures that the learned potential PET-MAD proposed. Each functional has its own relaxations, but for the hybrids and any G₀W₀, which are on the r²SCAN+rVV10 structures. Of the checks against measurements that bear on such cells, HSE06 passed 1 and missed none, as the members' records say."}, {"for": ["n = 1 in 8 formula units, Sr₈Ti₆Y₂O₂₃", "n = 1 in 4 formula units, Sr₄Ti₂Y₂O₁₁"], "about": "DFT in VASP at 0 K, in small ordered cells, from structures that the learned potential PET-MAD proposed. Each functional has its own relaxations, but for the hybrids and any G₀W₀, which are on the r²SCAN+rVV10 structures. Of the checks against measurements that bear on such cells, HSE06 passed 1 and missed none, as the members' records say. A doped cell is one arrangement in one shape of cell, either of which can decide the sign of a change."}], "members": [{"member": "n = 0", "note": "Its own record lists a doubt.", "r²SCAN+rVV10": 2.38, "PBEsol": 2.12, "LDA": 1.98, "HSE06": 3.49, "dielectric-dependent hybrid": 3.42}, {"member": "n = 1 in 8 formula units, Sr₈Ti₆Y₂O₂₃", "note": "Its own record lists a doubt.", "r²SCAN+rVV10": 3.39, "PBEsol": 3.0, "LDA": 2.94, "HSE06": 4.58, "dielectric-dependent hybrid": 4.91}, {"member": "n = 1 in 4 formula units, Sr₄Ti₂Y₂O₁₁", "note": "As the cell repeats, its added Y atoms form endless rows of sites under 4 Å apart.", "r²SCAN+rVV10": 2.98, "PBEsol": 2.67, "LDA": 2.62, "HSE06": 4.14, "dielectric-dependent hybrid": 4.68}], "agreement": {"margin": 0.02, "all methods": {"on_each_member's_sign": {"agree": 3, "disagree": 0}, "on_each_pair's_order": {"agree": 3, "disagree": 0}}, "PBEsol against r²SCAN+rVV10": {"on_each_member's_sign": {"agree": 3, "disagree": 0}, "on_each_pair's_order": {"agree": 3, "disagree": 0}, "mean_difference": -0.32, "mean_absolute_difference_as_percent_of_the_mean_size": 11.0, "mean_absolute_difference_in_changes_between_members_as_percent_of_their_mean_size": 12.9}, "LDA against r²SCAN+rVV10": {"on_each_member's_sign": {"agree": 3, "disagree": 0}, "on_each_pair's_order": {"agree": 3, "disagree": 0}, "mean_difference": -0.403, "mean_absolute_difference_as_percent_of_the_mean_size": 13.8, "mean_absolute_difference_in_changes_between_members_as_percent_of_their_mean_size": 8.9}, "HSE06 against r²SCAN+rVV10": {"on_each_member's_sign": {"agree": 3, "disagree": 0}, "on_each_pair's_order": {"agree": 3, "disagree": 0}, "mean_difference": 1.15, "mean_absolute_difference_as_percent_of_the_mean_size": 39.5, "mean_absolute_difference_in_changes_between_members_as_percent_of_their_mean_size": 7.9}, "dielectric-dependent hybrid against r²SCAN+rVV10": {"on_each_member's_sign": {"agree": 3, "disagree": 0}, "on_each_pair's_order": {"agree": 3, "disagree": 0}, "mean_difference": 1.42, "mean_absolute_difference_as_percent_of_the_mean_size": 48.7, "mean_absolute_difference_in_changes_between_members_as_percent_of_their_mean_size": 65.3}}}]}